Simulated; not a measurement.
{"formula": "LiMgAl3H12", "space_group": "P2_1/c", "property": "large polarons", "method": {"name": "r²SCAN, by Fröhlich's model and Feynman's solution of it, from the band masses, the Born charges and the vibrations at Γ", "program": "dft", "known_error": "In our tests on six simple semiconductors and halides, the electrons' coupling lay within 20% of the value that follows from measurements in five (listed by Devreese, arXiv:cond-mat/0004497) and was half of it in CuCl (whose measured phonon we took from memory), and holes, edges of d or f bands and compounds of Pb, Bi or Po weren't tested."}, "notes": ["Masses are in electron masses, at the polar phonons' energy from each band edge, and α is the Fröhlich coupling. The model leaves out short-range forces, which can trap a carrier whatever its α.", "Here k is in the reciprocal vectors of the cell that is given.", "The remaining notes are on the crystal's structure and ground state.", "The gap in r²SCAN is typically 20 to 30% too narrow, by our tests."], "structure": {"cell": {"a": 8.278, "b": 8.741, "c": 14.019, "beta": 124.71}, "sites": [["Li", "4e", 0.1305, 0.0281, 0.3806], ["Mg", "4e", 0.3707, 0.0308, 0.1168], ["Al", "4e", 0.0411, 0.7485, 0.0034], ["Al", "4e", 0.2354, 0.1313, 0.8452], ["Al", "4e", 0.4765, 0.6226, 0.8608], ["H", "4e", -0.0014, 0.6253, 0.9072], ["H", "4e", 0.0507, 0.6867, 0.1146], ["H", "4e", 0.0422, 0.0271, 0.7841], ["H", "4e", 0.1261, 0.1204, 0.0623], ["H", "4e", 0.2098, 0.1883, 0.323], ["H", "4e", 0.2452, 0.661, 0.5463], ["H", "4e", 0.2986, 0.073, 0.5461], ["H", "4e", 0.3409, 0.624, 0.9088], ["H", "4e", 0.3609, 0.1039, 0.9856], ["H", "4e", 0.3786, 0.5066, 0.7513], ["H", "4e", 0.3839, 0.0709, 0.8123], ["H", "4e", 0.4786, 0.7123, 0.3078]], "relaxed_in": "r²SCAN", "starting_structure": "a calculated one from the Materials Project"}, "values": {"electron_frohlich_coupling": null, "electron_polaron_binding_meV": null, "electron_polaron_mass_m_e": null, "hole_frohlich_coupling": 6.61, "hole_polaron_binding_meV": null, "hole_polaron_mass_m_e": null, "mean_longitudinal_polar_phonon_meV": 93}, "ground_state": {"method": "r²SCAN", "program": "dft", "energy_above_hull_meV_per_atom": 39, "magnetic_order": "none"}, "notes_on_the_results": {"notes": ["ε∞ is 2.80 and ε₀ is 5.87, and 1/ε∞ − 1/ε₀, as a mean over directions, is 0.186. The longitudinal polar modes that screen most lie between 35 and 238 meV. One mean stands for them only roughly.", "Electrons, at a point near k = (0.5, 0.17, 0): the conductivity mass is 1.5, and α uses ⟨√m⟩² = 1.3. Summed over the polar modes, α is 2.72, and with a mean phonon of 92 meV the length √(ħ/2mω) is 5.7 Å. That is only a few atomic spacings, so the model's values are rough, and the carrier may well trap itself and hop. The polaron is bound by 261 meV, and its mass is 2.8. With the band's anisotropy, the coupling adds to the polaron's mass, to first order, as α = 3.02 would in a round band. By direction and band, the masses run from about 0.73 to 5.3 or more, so one mass stands for them only roughly. The conductivity mass and the polaron's mass are unsure, since they depend on how the band is interpolated and averaged between the calculated directions. The band is no ellipsoid, and by a rough estimate its warping could change the polaron's mass by a tenth to a fifth. None of these numbers for the electrons counts as a value, since in r²SCAN another valley at a point near k = (0.03, 0.29, 0.03), or a flat stretch of the band, lies within 0.05 eV of their edge, and the model leaves that out.", "Holes, at a point near k = (0.28, 0.04, −0.67): the conductivity mass is 8.3, and α uses ⟨√m⟩² = 7.6. Summed over the polar modes, α is 6.61, and with a mean phonon of 93 meV the length √(ħ/2mω) is 2.3 Å. The polaron is bound by 699 meV, and its mass is 120. With the band's anisotropy, the coupling adds to the polaron's mass, to first order, as α = 7.95 would in a round band. By direction and band, the masses run from about 3.0 to 21 or more, so one mass stands for them only roughly. The polaron's binding and mass count as no value, since so strongly coupled a carrier may well trap itself and hop, which a large polaron's model doesn't describe.", "Each band within 0.12 eV of an edge is calculated out to 0.4 Å⁻¹ from it, and interpolated smoothly between the calculated directions. The conductivity mass is from the carriers' mean squared speed in those bands, by Boltzmann's weights. Their kT is set to two fifths of the phonons' energy, so that a parabolic band's current would be carried at that energy.", "For the coupling and the range of masses, a band is taken as a parabola in each direction, which understates α and the polaron's mass where it flattens further out. Where it doesn't reach the phonons' energy, the parabola is fitted where it comes nearest to that, and is rough. In the coupling, a split-off band counts by its Boltzmann factor at 300 K, or is left out if it's over 0.04 eV away and flat in some direction. A polaron's mass is the conductivity mass times the factor that Feynman's whole solution gives for the ellipsoid that best fits its band."]}, "run_times": {"this_property": ["r²SCAN DFPT Γ-point phonons, permittivity and Born charges with their ground state (68 atoms, 12 k-points, further k-points of its own for the field's response): 3.2 min on 16 vCPUs (Intel Xeon).", "r²SCAN single point with band energies, 7 runs (68 atoms, 12 k-points): from 4 s (bands at 1 k-point) to 5.4 min (bands at 393 k-points) on 16 vCPUs, summing to 8.4 min.", "Together these used 3.1 vCPU-hours."]}}